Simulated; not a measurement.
{"formula": "ScRuGa3", "space_group": "Pm-3m", "property": "optical response and colour of a metal", "method": {"name": "r²SCAN", "program": "dft", "known_error": "In our tests on 21 metals, its reflectance near 633 nm missed the measured one by 4 percentage points in the median, but by 19 to 28 in copper, TiN and AuAl₂, and in an earlier test by 38 in VN."}, "notes": ["The spectrum is that of independent particles, without local fields or spin–orbit coupling. The free electrons' damping isn't calculated, but taken as 0.1 eV. The transitions between bands are smeared by 0.1 eV, and their lifetimes, which would smooth peaks and dips, are left out.", "A reflectance is a flat surface's at normal incidence, and the colour is that of its mirror reflection in daylight. They and ε are means over polarisations. The film is free-standing and has that mean ε, and the sunlight is AM1.5G. The sphere is far smaller than the wavelength, and a value for a range is a mean over photon energy. The dip is the lowest clear local minimum from 390 to 750 nm, and its place is only rough.", "The lowest plasmon is taken as the first energy at which ε₁ rises through zero with an ε₂ under 2, or under 5 if that zero is sharp. The strongest peak of energy loss can lie far higher. Over 8 eV ε₁ often grazes zero, so the plasmon can be many eV wide, and another zero could have counted. Its energy hasn't been tested against measurement."], "structure": {"cell": {"a": 6.216}, "sites": [["Sc", "3c", 0, 0.5, 0.5], ["Ru", "3d", 0.5, 0, 0], ["Ga", "1b", 0.5, 0.5, 0.5], ["Ga", "8g", 0.2186, 0.2186, 0.2186]], "relaxed_in": "r²SCAN", "starting_structure": "a calculated one, made by putting other elements into a structure from the Materials Project or the Crystallography Open Database and relaxing it with the learned potential PET-OMat"}, "values": {"unscreened_plasma_energy_of_free_electrons_eV": 3.62, "lowest_plasmon_eV": 16.74, "interband_onset_eV": null, "reflectance_percent": {"450 nm": 48, "550 nm": 55, "633 nm": 55, "650 nm": 54}, "permittivity_at_633_nm": {"ε1": 5.8, "ε2": 26}, "dip_in_reflectance": {"wavelength_nm": 400, "reflectance_percent": 42}, "interband_ε2": {"0.5 eV": 37, "0.75 eV": 24, "1 eV": 23, "1.25 eV": 20, "1.5 eV": 23, "2 eV": 25, "3 eV": 13, "5 eV": 11}, "colour_CIELAB": {"L*": 79, "a*": -2, "b*": 6, "C*": 6}, "sunlight_absorbed_by_an_opaque_piece_percent": 46, "daylight_through_a_10_nm_film_percent": 20, "absorption_of_a_small_sphere_in_water_um2_per_um3": {"400 to 700 nm": 14, "700 to 1350 nm": 4.7}, "mean_interband_ε2_from_800_to_2500_nm": 23}, "ground_state": {"method": "r²SCAN", "program": "dft", "energy_above_hull_meV_per_atom": 0, "magnetic_order": "none"}, "notes_on_the_results": {"notes": ["The mean ε₁ first rises through zero at 0.83 eV, but with an ε₂ of 26 that is too damped to count as a plasmon. The lowest zero that is sharp, or has little loss, is the plasmon at 16.74 eV.", "Up to 8 eV, the mean ε₂ of the transitions between bands has local peaks of 26 at 1.8 eV and 17 at 3.4 eV. It is already over 1 at 0.3 eV, the lowest energy that is looked at, so no onset is given. A clear window, in which it stays under 1 just above the plasmon, is looked for only where the plasmon lies under 5 eV.", "Between 0.5 and 5 eV, a small sphere of it in water absorbs with its most prominent peak at 3.04 eV, where its cross-section for each volume is 21 μm² per μm³ and ε is 2.5 + 13i. By 5 eV that cross-section has risen further, to 49. The sphere's plasmon needs ε₁ near −3.5 and a small ε₂."]}, "run_times": {"this_property": ["r²SCAN single point with independent-particle optics (15 atoms, 256 k-points, 204 bands, k·p interpolation between the k-points): 86 s on 4 vCPUs (AMD EPYC)."]}}